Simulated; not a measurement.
{"formula": "CaY2F8", "space_group": "C2/m", "property": "electric field gradients and quadrupole couplings", "method": {"name": "r²SCAN", "program": "dft", "known_error": "In our tests on 74 crystals, 83 quadrupole couplings of various elements lay typically 10% from the measured ones, and within 25% four times in five, though small ones can be far off."}, "notes": ["The gradients are for atoms at rest. Vzz is the tensor's principal value of largest size. A coupling is the size of eQVzz/h, for the isotope's tabulated quadrupole moment Q (Stone, IAEA, INDC(NDS)-0833, 2021). A site's number counts its element's sites in the structure's order.", "The remaining notes are on the crystal's structure and ground state.", "The gap of a halide in r²SCAN is typically 25 to 35% too narrow, by our tests."], "caution": "Some of these results are doubtful; see the notes after them.", "structure": {"cell": {"a": 6.805, "b": 10.029, "c": 4.189, "beta": 103.78}, "sites": [["Ca", "2a", 0, 0, 0], ["Y", "4h", 0, 0.3195, 0.5], ["F", "4g", 0, 0.2354, 0], ["F", "4i", 0.3676, 0, 0.1954], ["F", "8j", 0.1918, 0.1327, 0.5813]], "relaxed_in": "r²SCAN", "starting_structure": "a guess, made by putting other elements into another crystal's structure, and relaxing or resizing it with learned potentials"}, "values": {"sites": {"Ca": {"Vzz_1e21_V_per_m2": 2.99, "asymmetry": 0.43, "Vzz_axis": "along c", "isotope": "43Ca", "quadrupole_coupling_size_MHz": 2.95, "highest_NQR_line_MHz": 0.62}, "Y": {"Vzz_1e21_V_per_m2": 6.73, "asymmetry": 0.08}, "F1": {"Vzz_1e21_V_per_m2": -3.19, "asymmetry": 0.62}, "F2": {"Vzz_1e21_V_per_m2": -4.97, "asymmetry": 0.04}, "F3": {"Vzz_1e21_V_per_m2": -1.82, "asymmetry": 0.86}}}, "ground_state": {"method": "r²SCAN", "program": "dft", "energy_above_hull_meV_per_atom": 64, "magnetic_order": "none"}, "notes_on_the_results": {"notes": ["Where the asymmetry is near 1, Vzz's sign and axis say little."]}, "run_times": {"this_property": ["r²SCAN single point with electric field gradients (11 atoms, 288 k-points): 17 s on 4 vCPUs (AMD EPYC)."]}}